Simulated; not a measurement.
{"material": "amorphous Al₂Hf₂O₇ on monolayer WSe₂", "family": "amorphous insulators on monolayer channels", "design": {"channel": "WSe2", "host": "Hf", "guest": "Al", "share": 0.5, "nitrogen": 0}, "what": "one periodic stack of amorphous Al₂Hf₂O₇ and monolayer WSe₂, with two interfaces", "formula": "Al24Hf24W12H8O88Se24", "method": "A stack is periodic, with one perfect trigonal prismatic sheet of 12 formula units between the two faces of a film of the insulator. The film was melted and quenched alone by the learned potential PET-MAD, with every mass set to 25 u, and four hydrogens on each face, which extra anions balance (two H₂O in an oxide). Restraints kept it within 21 Å, the anions apart, and each hydrogen on an anion near its face. That potential, with D3's dispersion, laid the sheet on the film and set the stack's height. Then r²SCAN+rVV10 relaxed its atoms for up to about eight steps at Γ, and r²SCAN at one other k-point lined up the sheet and the film's middle by the potentials at their atoms. The insulator's edges are medians over 6 cells of the glass alone, which PET-MAD quenched and r²SCAN relaxed. They are from PBE0 with 1/ε∞ of exact exchange, in one snapshot of PET-MAD's zero-point and 300 K vibrations. The sheet is cut from the 2H crystal, as r²SCAN+rVV10 relaxes that. Its edges are the free sheet's in HSE06, each moved as spin–orbit coupling moves r²SCAN's. The code is our DFT code, but for the crystal, the spin–orbit shifts and the glass's ε∞, which are VASP's.", "check_against_measurements": {"summary": "This method failed its check, against 20 barriers for holes by photoemission on MoS₂ and WS₂ of one or more layers. A change of insulator was 1.31 eV off (root mean square), where 0.5 was allowed and predicting no change gives 1.28. The values were 1.0 eV off, and the worst, one each of TiO₂ and ZnO, 2.5 eV. Three changes of channel on silica were 0.95 eV off, against 0.57. Six conduction edges by internal photoemission were from 0.4 eV too low to 1.4 eV too high. These figures are from before hydrogen was tethered to the anions in the melt. The channel's gap, which the barrier for electrons subtracts, is unchecked, as are the density, the permittivity and the bonds.", "properties": {}}, "caveats": ["The barriers rest on the dipoles of the film's faces, which the potential and the assumed amount of hydrogen set, and the standard errors leave that out. The potential feels no long-range field, and nothing keeps a film unpolarised. So a stack's barriers are for the film's middle, between faces whose own can differ by 2 eV. An insulator that is grown on a sheet may meet it quite differently, and its screening of the sheet's gap isn't included.", "A stack has a gap if r²SCAN gives it over 0.3 eV at its one k-point. The others are averaged in, and the mean is unsound if they are the majority.", "By our own rule, a cell is partly crystallised if its cations' strongest Bragg peak is over half a perfect crystal's. Glassy ones have 0.15 to 0.4 of it, and some lie between.", "The hybrid's gaps of these glasses can miss those of real films by about 2 eV either way. Silica's is 9.9 eV against a measured 8.9 (Afanas'ev and Stesmans, 2000).", "The quick quench leaves defects in some films, such as molecules of water, or silicon with under four anions."], "this_stack": {"electron_barrier_ev": 2.079, "hole_barrier_ev": 2.8, "r2scan_gap_at_one_k_point_ev": 2.26}, "mean_of_all_stacks": {"electron_barrier_ev": 1.553, "hole_barrier_ev": 3.326, "percent_with_a_gap": 100.0}, "partly_crystallised": false, "strongest_bragg_peak_of_the_cations": 0.222, "closest_pair_across_without_hydrogen": {"atoms": "Se–O", "angstrom": 2.85}, "hydrogens_on_no_anion": 0, "quench_ps": 13.8, "structure_from_learned_potential": {"lattice_angstrom": [[11.424, 0.0, 0.0], [-5.712, 9.894, 0.0], [0.0, 0.0, 24.411]], "sites_fractional": [["W", 0.1545, 0.642, 0.0655], ["Se", 0.8212, 0.3091, 0.9964], ["Se", 0.821, 0.3098, 0.1317], ["W", 0.3198, 0.9736, 0.0647], ["Se", 0.9889, 0.6433, 0.9972], ["Se", 0.9878, 0.6415, 0.1338], ["W", 0.1529, 0.1409, 0.0653], ["Se", 0.8223, 0.8095, 0.998], ["Se", 0.8207, 0.8092, 0.1338], ["W", 0.3199, 0.4744, 0.0659], ["Se", 0.9874, 0.1413, 0.9968], ["Se", 0.9865, 0.1425, 0.1332], ["W", 0.4872, 0.8085, 0.0653], ["Se", 0.1549, 0.4754, 0.9971], ["Se", 0.153, 0.4744, 0.1337], ["W", 0.4858, 0.3065, 0.0653], ["Se", 0.1534, 0.9748, 0.9969], ["Se", 0.1546, 0.9751, 0.1334], ["W", 0.6548, 0.6428, 0.0658], ["Se", 0.3202, 0.3079, 0.9974], ["Se", 0.319, 0.3062, 0.1334], ["W", 0.8211, 0.9755, 0.0653], ["Se", 0.4868, 0.6403, 0.9981], ["Se", 0.4871, 0.642, 0.1337], ["W", 0.654, 0.1416, 0.0644], ["Se", 0.3207, 0.8077, 0.9968], ["Se", 0.3208, 0.8082, 0.1337], ["W", 0.8224, 0.4765, 0.0648], ["Se", 0.4865, 0.1413, 0.9964], ["Se", 0.4862, 0.139, 0.1323], ["W", 0.9879, 0.8086, 0.0657], ["Se", 0.6535, 0.4737, 0.9981], ["Se", 0.6539, 0.4749, 0.1327], ["W", 0.9877, 0.3088, 0.0647], ["Se", 0.6543, 0.9746, 0.9968], ["Se", 0.6539, 0.9753, 0.1327], ["O", 0.1469, 0.7415, 0.5513], ["O", 0.0375, 0.4936, 0.7202], ["Al", 0.0781, 0.8645, 0.5473], ["Al", 0.3833, 0.683, 0.8005], ["O", 0.6258, 0.1933, 0.5897], ["Al", 0.6304, 0.8627, 0.3142], ["O", 0.6272, 0.6588, 0.5776], ["O", 0.76, 0.6534, 0.7999], ["O", 0.9018, 0.7502, 0.5319], ["O", 0.4328, 0.6528, 0.6783], ["Hf", 0.9825, 0.1303, 0.5403], ["Al", 0.7865, 0.7964, 0.5601], ["Hf", 0.1034, 0.6871, 0.7329], ["O", 0.169, 0.2677, 0.5862], ["Al", 0.9096, 0.8701, 0.3223], ["Hf", 0.7235, 0.5601, 0.7238], ["O", 0.5274, 0.6703, 0.7715], ["O", 0.9284, 0.2057, 0.6112], ["O", 0.8726, 0.944, 0.853], ["O", 0.1257, 0.1789, 0.7941], ["O", 0.1082, 0.2824, 0.2562], ["O", 0.2858, 0.6015, 0.2658], ["O", 0.4833, 0.0598, 0.5055], ["O", 0.2252, 0.1228, 0.6844], ["O", 0.7723, 0.1751, 0.2346], ["Al", 0.7113, 0.9754, 0.4777], ["O", 0.2722, 0.7627, 0.4331], ["Hf", 0.0089, 0.5701, 0.5202], ["O", 0.5724, 0.882, 0.6328], ["O", 0.3798, 0.2237, 0.4941], ["O", 0.4086, 0.4026, 0.6453], ["O", 0.5212, 0.8972, 0.2669], ["Hf", 0.7022, 0.7835, 0.8308], ["Al", 0.402, 0.7266, 0.416], ["Al", 0.6781, 0.3852, 0.3766], ["O", 0.2729, 0.4916, 0.7882], ["O", 0.2092, 0.919, 0.7422], ["O", 0.6841, 0.1, 0.4394], ["Al", 0.0843, 0.1385, 0.2886], ["O", 0.8087, 0.4729, 0.5206], ["O", 0.1766, 0.355, 0.7012], ["O", 0.6066, 0.3104, 0.4416], ["O", 0.4727, 0.7557, 0.3509], ["Hf", 0.363, 0.7341, 0.6222], ["O", 0.3958, 0.4328, 0.2553], ["Hf", 0.3381, 0.8594, 0.5098], ["O", 0.7065, 0.0335, 0.3351], ["O", 0.9735, 0.0476, 0.3431], ["O", 0.4571, 0.058, 0.69], ["O", 0.5283, 0.8396, 0.4639], ["O", 0.8736, 0.9272, 0.6077], ["O", 0.0085, 0.6833, 0.4526], ["O", 0.5689, 0.3655, 0.5562], ["Hf", 0.0371, 0.3906, 0.6509], ["Al", 0.543, 0.3016, 0.7903], ["O", 0.8077, 0.5501, 0.386], ["Al", 0.1935, 0.0856, 0.7552], ["O", 0.422, 0.4676, 0.537], ["Hf", 0.7148, 0.0918, 0.6193], ["Hf", 0.9323, 0.8622, 0.6751], ["O", 0.0913, 0.533, 0.3706], ["O", 0.5985, 0.1604, 0.79], ["Al", 0.2401, 0.4357, 0.2826], ["Al", 0.4737, 0.1762, 0.5526], ["O", 0.2302, 0.7571, 0.6727], ["Al", 0.785, 0.1703, 0.381], ["O", 0.0547, 0.8378, 0.3371], ["O", 0.1215, 0.2803, 0.4866], ["Hf", 0.4427, 0.2825, 0.2787], ["O", 0.6099, 0.2847, 0.2416], ["O", 0.2064, 0.5203, 0.6093], ["Al", 0.9819, 0.0142, 0.4126], ["O", 0.4229, 0.0902, 0.2873], ["Hf", 0.7557, 0.3967, 0.5969], ["Al", 0.7322, 0.5385, 0.8567], ["O", 0.1108, 0.4898, 0.4913], ["Hf", 0.6143, 0.1092, 0.2825], ["O", 0.8751, 0.8339, 0.4026], ["O", 0.2463, 0.1548, 0.3025], ["O", 0.5944, 0.3806, 0.8527], ["Al", 0.121, 0.3251, 0.7708], ["O", 0.9624, 0.4833, 0.5987], ["O", 0.3619, 0.5707, 0.4482], ["Hf", 0.7717, 0.2381, 0.7438], ["O", 0.9349, 0.2261, 0.7762], ["O", 0.9952, 0.9717, 0.2552], ["Hf", 0.1026, 0.7015, 0.3803], ["O", 0.8921, 0.5578, 0.8675], ["O", 0.4049, 0.0532, 0.3979], ["O", 0.9359, 0.6901, 0.7088], ["O", 0.6159, 0.5556, 0.4643], ["O", 0.7605, 0.0476, 0.5442], ["O", 0.8939, 0.0528, 0.4616], ["Hf", 0.5273, 0.6623, 0.5019], ["O", 0.7029, 0.0594, 0.7036], ["Al", 0.5433, 0.4857, 0.5974], ["O", 0.0815, 0.8799, 0.6221], ["O", 0.7317, 0.7437, 0.6928], ["Al", 0.5455, 0.1321, 0.4406], ["Hf", 0.3891, 0.4868, 0.7202], ["O", 0.2652, 0.8202, 0.3262], ["Al", 0.5288, 0.3826, 0.485], ["O", 0.449, 0.8413, 0.7599], ["Hf", 0.8224, 0.6714, 0.4474], ["O", 0.2207, 0.9412, 0.4997], ["O", 0.2381, 0.3977, 0.3523], ["O", 0.6877, 0.4988, 0.6417], ["O", 0.999, 0.9755, 0.7411], ["Al", 0.3649, 0.7591, 0.2948], ["O", 0.3709, 0.9108, 0.593], ["O", 0.8089, 0.2996, 0.6651], ["O", 0.4967, 0.7499, 0.8609], ["O", 0.2189, 0.6958, 0.807], ["O", 0.0783, 0.0266, 0.5278], ["Al", 0.2749, 0.2366, 0.6294], ["O", 0.7506, 0.9254, 0.7703], ["Hf", 0.2359, 0.4417, 0.5377], ["Al", 0.2211, 0.0889, 0.48], ["O", 0.7221, 0.8189, 0.4972], ["Hf", 0.1288, 0.4012, 0.4115], ["O", 0.3408, 0.1359, 0.5984], ["O", 0.1552, 0.058, 0.414], ["O", 0.7391, 0.8034, 0.3039], ["O", 0.3795, 0.6934, 0.5437], ["O", 0.7019, 0.2519, 0.3487], ["O", 0.9528, 0.2618, 0.3908], ["Hf", 0.2634, 0.0028, 0.3438], ["O", 0.7273, 0.3958, 0.7527], ["Al", 0.9314, 0.0465, 0.7922], ["O", 0.6834, 0.6461, 0.8948], ["Hf", 0.2788, 0.9726, 0.651], ["O", 0.368, 0.1549, 0.7845], ["O", 0.5207, 0.4286, 0.7462], ["Hf", 0.4204, 0.0061, 0.7636], ["Hf", 0.6074, 0.8374, 0.7117], ["O", 0.5407, 0.374, 0.3405], ["H", 0.6948, 0.3563, 0.2284], ["H", 0.4706, 0.5237, 0.26], ["H", 0.0244, 0.9441, 0.2232], ["H", 0.8629, 0.1939, 0.2425], ["H", 0.6131, 0.6083, 0.9221], ["H", 0.157, 0.6448, 0.8363], ["H", 0.4783, 0.7798, 0.895], ["H", 0.8924, 0.4883, 0.8896]]}, "structure_after_r2scan": {"lattice_angstrom": [[11.424, 0.0, 0.0], [-5.712, 9.894, 0.0], [0.0, 0.0, 24.411]], "sites_fractional": [["W", 0.2196, 0.6057, 0.0658], ["Se", 0.8857, 0.2724, 0.9961], ["Se", 0.8886, 0.2741, 0.1325], ["W", 0.3852, 0.9395, 0.0658], ["Se", 0.0542, 0.6075, 0.997], ["Se", 0.0526, 0.6054, 0.134], ["W", 0.219, 0.1056, 0.0657], ["Se", 0.8862, 0.773, 0.9978], ["Se", 0.8874, 0.774, 0.1349], ["W", 0.3823, 0.4366, 0.0676], ["Se", 0.0522, 0.1048, 0.9968], ["Se", 0.0531, 0.1082, 0.1335], ["W", 0.5529, 0.7756, 0.0676], ["Se", 0.221, 0.4401, 0.9969], ["Se", 0.2158, 0.4384, 0.1348], ["W", 0.5524, 0.2727, 0.066], ["Se", 0.2189, 0.9395, 0.9972], ["Se", 0.2189, 0.9395, 0.1346], ["W", 0.7208, 0.6073, 0.0669], ["Se", 0.3857, 0.2733, 0.9979], ["Se", 0.3849, 0.2701, 0.135], ["W", 0.8856, 0.9394, 0.066], ["Se", 0.5488, 0.6048, 0.002], ["Se", 0.552, 0.6062, 0.1355], ["W", 0.7198, 0.1061, 0.0654], ["Se", 0.3871, 0.7736, 0.9981], ["Se", 0.384, 0.7728, 0.135], ["W", 0.8869, 0.4398, 0.0647], ["Se", 0.5522, 0.1064, 0.9973], ["Se", 0.5528, 0.105, 0.1338], ["W", 0.0528, 0.7733, 0.0659], ["Se", 0.7184, 0.4407, 0.9974], ["Se", 0.722, 0.4399, 0.1334], ["W", 0.0535, 0.2737, 0.0645], ["Se", 0.7186, 0.938, 0.9975], ["Se", 0.721, 0.9424, 0.1355], ["O", 0.1291, 0.7489, 0.5517], ["O", 0.0211, 0.5037, 0.7185], ["Al", 0.0608, 0.8727, 0.5478], ["Al", 0.3733, 0.6939, 0.8011], ["O", 0.6085, 0.2039, 0.5888], ["Al", 0.6075, 0.8675, 0.3145], ["O", 0.6091, 0.6676, 0.5773], ["O", 0.7516, 0.6689, 0.7968], ["O", 0.8839, 0.7626, 0.5322], ["O", 0.417, 0.6642, 0.6784], ["Hf", 0.9641, 0.1372, 0.5422], ["Al", 0.768, 0.807, 0.5609], ["Hf", 0.0887, 0.6971, 0.7334], ["O", 0.1527, 0.2783, 0.587], ["Al", 0.8858, 0.8721, 0.3253], ["Hf", 0.7116, 0.5726, 0.7219], ["O", 0.5161, 0.6815, 0.7708], ["O", 0.9123, 0.2112, 0.6142], ["O", 0.8613, 0.9581, 0.8523], ["O", 0.1154, 0.19, 0.794], ["O", 0.0758, 0.282, 0.2587], ["O", 0.2626, 0.6024, 0.2667], ["O", 0.4665, 0.0703, 0.5048], ["O", 0.215, 0.1354, 0.6848], ["O", 0.7493, 0.1925, 0.2347], ["Al", 0.6924, 0.988, 0.4789], ["O", 0.2514, 0.7696, 0.4338], ["Hf", 0.9953, 0.5776, 0.5201], ["O", 0.5567, 0.8938, 0.6332], ["O", 0.3607, 0.2323, 0.4943], ["O", 0.3949, 0.4144, 0.6446], ["O", 0.4984, 0.9003, 0.2663], ["Hf", 0.6929, 0.7954, 0.8311], ["Al", 0.3802, 0.7333, 0.4161], ["Al", 0.6561, 0.3915, 0.3755], ["O", 0.2612, 0.5024, 0.788], ["O", 0.1986, 0.9321, 0.7429], ["O", 0.6655, 0.1091, 0.4387], ["Al", 0.057, 0.1395, 0.2906], ["O", 0.7944, 0.4913, 0.5191], ["O", 0.165, 0.366, 0.7011], ["O", 0.585, 0.319, 0.4409], ["O", 0.4498, 0.7613, 0.351], ["Hf", 0.3469, 0.7441, 0.622], ["O", 0.3615, 0.4264, 0.2515], ["Hf", 0.3222, 0.87, 0.5092], ["O", 0.6838, 0.0396, 0.3339], ["O", 0.949, 0.0495, 0.346], ["O", 0.4442, 0.0646, 0.6896], ["O", 0.5077, 0.8493, 0.4634], ["O", 0.8585, 0.9406, 0.6072], ["O", 0.9931, 0.6901, 0.4534], ["O", 0.5532, 0.3757, 0.5548], ["Hf", 0.0237, 0.3988, 0.6503], ["Al", 0.5347, 0.3162, 0.7894], ["O", 0.7925, 0.5537, 0.386], ["Al", 0.1833, 0.0971, 0.7555], ["O", 0.4066, 0.476, 0.5358], ["Hf", 0.6977, 0.1035, 0.6205], ["Hf", 0.9185, 0.8741, 0.6748], ["O", 0.0813, 0.5411, 0.3706], ["O", 0.5878, 0.1761, 0.7884], ["Al", 0.213, 0.4349, 0.2829], ["Al", 0.4574, 0.1868, 0.5516], ["O", 0.2152, 0.7669, 0.6735], ["Al", 0.7642, 0.177, 0.3794], ["O", 0.0314, 0.8411, 0.3385], ["O", 0.1066, 0.2869, 0.4867], ["Hf", 0.416, 0.2856, 0.2789], ["O", 0.5778, 0.2847, 0.2405], ["O", 0.1906, 0.5298, 0.6088], ["Al", 0.9605, 0.017, 0.4151], ["O", 0.3967, 0.0927, 0.2877], ["Hf", 0.7394, 0.4065, 0.595], ["Al", 0.7348, 0.5568, 0.8529], ["O", 0.0946, 0.4959, 0.4904], ["Hf", 0.5878, 0.1127, 0.2817], ["O", 0.8547, 0.8364, 0.4064], ["O", 0.2197, 0.1554, 0.303], ["O", 0.5944, 0.4003, 0.8506], ["Al", 0.1108, 0.3357, 0.7709], ["O", 0.9444, 0.4841, 0.5962], ["O", 0.3428, 0.5782, 0.4483], ["Hf", 0.7617, 0.2527, 0.7432], ["O", 0.9245, 0.2371, 0.7749], ["O", 0.9677, 0.9719, 0.2578], ["Hf", 0.0819, 0.7044, 0.3803], ["O", 0.8991, 0.5809, 0.8579], ["O", 0.3837, 0.0579, 0.3982], ["O", 0.924, 0.7029, 0.7071], ["O", 0.598, 0.5653, 0.4637], ["O", 0.7433, 0.0654, 0.5446], ["O", 0.8756, 0.061, 0.4635], ["Hf", 0.5103, 0.6729, 0.5015], ["O", 0.6901, 0.0707, 0.7051], ["Al", 0.5285, 0.4953, 0.5963], ["O", 0.0678, 0.8913, 0.6224], ["O", 0.7174, 0.7535, 0.6903], ["Al", 0.5264, 0.1407, 0.4392], ["Hf", 0.3768, 0.4989, 0.7197], ["O", 0.2428, 0.8235, 0.326], ["Al", 0.5067, 0.3922, 0.4842], ["O", 0.4401, 0.8543, 0.7614], ["Hf", 0.805, 0.6708, 0.449], ["O", 0.2036, 0.9505, 0.5007], ["O", 0.2184, 0.3967, 0.3524], ["O", 0.6739, 0.5094, 0.64], ["O", 0.9881, 0.9873, 0.7403], ["Al", 0.342, 0.7615, 0.2948], ["O", 0.3547, 0.9202, 0.5927], ["O", 0.79, 0.3083, 0.664], ["O", 0.4867, 0.7562, 0.8616], ["O", 0.2086, 0.7061, 0.8063], ["O", 0.0616, 0.0356, 0.5293], ["Al", 0.2604, 0.2479, 0.6295], ["O", 0.7417, 0.9331, 0.7687], ["Hf", 0.2202, 0.4504, 0.5367], ["Al", 0.202, 0.0974, 0.4808], ["O", 0.7, 0.8341, 0.5005], ["Hf", 0.1104, 0.4038, 0.4113], ["O", 0.3262, 0.1469, 0.5982], ["O", 0.1341, 0.063, 0.4154], ["O", 0.7154, 0.8061, 0.3074], ["O", 0.363, 0.7031, 0.5437], ["O", 0.6768, 0.2558, 0.3484], ["O", 0.9316, 0.2706, 0.3906], ["Hf", 0.2404, 0.0063, 0.3444], ["O", 0.719, 0.4114, 0.7507], ["Al", 0.9203, 0.0582, 0.7911], ["O", 0.6958, 0.6657, 0.8942], ["Hf", 0.2659, 0.9844, 0.6512], ["O", 0.3588, 0.1693, 0.784], ["O", 0.5096, 0.4415, 0.7452], ["Hf", 0.4097, 0.0183, 0.7639], ["Hf", 0.5949, 0.8492, 0.7115], ["O", 0.52, 0.3817, 0.3392], ["H", 0.6653, 0.3574, 0.2297], ["H", 0.4317, 0.519, 0.2456], ["H", 0.997, 0.9412, 0.227], ["H", 0.8379, 0.2066, 0.2436], ["H", 0.6249, 0.6245, 0.9213], ["H", 0.1465, 0.6583, 0.836], ["H", 0.4657, 0.7781, 0.8971], ["H", 0.915, 0.5319, 0.8861]]}, "definitions": "The barrier for holes is the channel's valence edge less the insulator's, and that for electrons is the insulator's conduction edge less the channel's. By our own rule, the glass's valence edge passes over one filled level for every 20 anions, which in oxides usually puts it 0.2 to 0.7 eV under the highest, and with nitrogen can put it further. Its conduction edge passes over up to as many empty levels that are spread over fewer than ten atoms.", "run_times": ["r²SCAN and HSE06 on the channel in our DFT code, 2 runs (3 to 12 atoms): 24 to 45 s each on 16 vCPUs (AMD EPYC, Intel Xeon).", "melt, quench and vibrations of the glass with PET-MAD, 6 runs (110 atoms): 1,183 to 3,055 s each on 4 vCPUs (AMD EPYC, Intel Xeon).", "r²SCAN relaxation of the glass in our DFT code, 6 runs (110 atoms): 103 to 421 s each on 16 vCPUs (AMD EPYC, Intel Xeon).", "levels of the glass in our DFT code, once with HSE06 and twice with dielectric-dependent PBE0, 6 runs (110 atoms): 289 to 497 s each on 16 vCPUs (AMD EPYC).", "melt and quench of the film with PET-MAD, 16 runs (144 atoms): 2,312 to 3,103 s each on 4 vCPUs (AMD EPYC).", "relaxation of the sheet on the film with PET-MAD and D3, 16 runs (180 atoms): 333 to 708 s each on 4 vCPUs (AMD EPYC, Intel Xeon).", "r²SCAN+rVV10 relaxation of the stack in our DFT code, 16 runs (180 atoms): 97 to 566 s each on 16 vCPUs (AMD EPYC, Intel Xeon)."]}